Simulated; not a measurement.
{"formula": "AuZnGa4", "space_group": "P222", "property": "plasma frequency and Fermi velocity", "method": {"name": "r²SCAN", "program": "The DFT code and BoltzTraP2 26.3.1", "known_error": "In our tests on 28 metals, its plasma frequencies missed the measured ones by 13% in the median and were mostly too high, most of all in the magnets Fe and FeSn, at 1.7 and 2.6 times the measured."}, "notes": ["BoltzTraP2 interpolated the bands from 2904 irreducible k-points. The sums over the Fermi surface are at 300 K, without spin–orbit coupling. The plasma frequency is Drude's, unscreened. All electrons are taken to have one mean free path λ, which isn't calculated. Correlations that make electrons heavier are left out."], "values": {"plasma_frequency_eV": 5.5, "rms_fermi_velocity_1e5_m_per_s": 8.16, "resistivity_times_mean_free_path_1e-16_ohm_m2": 14.2, "lowest_plasma_frequency_eV": 5.23, "highest_plasma_frequency_eV": 5.83, "resistivity_times_mean_free_path_along_best_axis_1e-16_ohm_m2": 12.9, "resistivity_times_mean_free_path_along_worst_axis_1e-16_ohm_m2": 15.2}, "structure": {"cell": {"a": 5.526, "b": 6.152, "c": 6.159}, "sites": [["Au", "1a", 0, 0, 0], ["Au", "1g", 0, 0.5, 0.5], ["Zn", "1b", 0.5, 0, 0], ["Zn", "1c", 0, 0.5, 0], ["Ga", "4u", 0.2494, 0.1543, 0.6504], ["Ga", "4u", 0.332, 0.337, 0.2249]], "relaxed_in": "r²SCAN", "starting_structure": "a calculated one from the Alexandria database"}, "ground_state": {"method": "r²SCAN", "program": "dft", "energy_above_hull_meV_per_atom": 133, "magnetic_order": "none"}, "notes_on_the_results": {"notes": ["The plasma frequency is 5.83 eV along a, 5.41 along b and 5.23 along c, with a root mean square of 5.50. On their own k-mesh, these sums have 0.30 states per eV and atom at the Fermi level.", "The resistivity times λ is 12.9 × 10⁻¹⁶ Ω m² along a, 14.5 along b and 15.2 along c, with a harmonic mean of 14.2."]}, "run_times": {"this_property": ["r²SCAN single point with band energies, 10 runs (12 atoms, 240 k-points): from 17 s (bands at 75 k-points) to 99 s (bands at 1,452 k-points) on 16 vCPUs, summing to 9.2 min.", "BoltzTraP2, band interpolation and Boltzmann transport, 5 runs (12 atoms): from 9 s (8 bands, 75 irreducible k-points) to 65 s (9 bands, 2,904 irreducible k-points) on 4 vCPUs (AMD EPYC), summing to 1.8 min.", "Together these used 2.6 vCPU-hours."]}}